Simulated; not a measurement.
{"formula": "Y2MgAg2", "space_group": "P4/mbm", "property": "plasma frequency and Fermi velocity", "method": {"name": "r²SCAN", "program": "The DFT code and BoltzTraP2 26.3.1", "known_error": "In our tests on 28 metals, its plasma frequencies missed the measured ones by 13% in the median and were mostly too high, most of all in the magnets Fe and FeSn, at 1.7 and 2.6 times the measured."}, "notes": ["BoltzTraP2 interpolated the bands from 1422 irreducible k-points. The sums over the Fermi surface are at 300 K, without spin–orbit coupling. The plasma frequency is Drude's, unscreened. All electrons are taken to have one mean free path λ, which isn't calculated. Correlations that make electrons heavier are left out."], "values": {"plasma_frequency_eV": 4.05, "rms_fermi_velocity_1e5_m_per_s": 3.77, "resistivity_times_mean_free_path_1e-16_ohm_m2": 12.9, "lowest_plasma_frequency_eV": 3.94, "highest_plasma_frequency_eV": 4.24, "resistivity_times_mean_free_path_along_best_axis_1e-16_ohm_m2": 10.2, "resistivity_times_mean_free_path_along_worst_axis_1e-16_ohm_m2": 14.8}, "structure": {"cell": {"a": 7.971, "c": 3.83}, "sites": [["Y", "4g", 0.1692, 0.6692, 0], ["Mg", "2b", 0, 0, 0.5], ["Ag", "4h", 0.3716, 0.8716, 0.5]], "relaxed_in": "r²SCAN", "starting_structure": "a calculated one from the Alexandria database"}, "ground_state": {"method": "r²SCAN", "program": "dft", "energy_above_hull_meV_per_atom": 15, "magnetic_order": "none"}, "notes_on_the_results": {"notes": ["The plasma frequency is 3.94 eV in the ab plane and 4.24 along c, with a root mean square of 4.05. On their own k-mesh, these sums have 1.07 states per eV and atom at the Fermi level.", "The resistivity times λ is 14.8 × 10⁻¹⁶ Ω m² in the ab plane and 10.2 along c, with a harmonic mean of 12.9."]}, "run_times": {"this_property": ["r²SCAN single point with band energies (10 atoms, 180 k-points, bands at 42 k-points): 18 s on 4 vCPUs (AMD EPYC).", "r²SCAN single point with band energies, 9 runs (10 atoms, 180 k-points): from 9 s (bands at 100 k-points) to 22 s (bands at 711 k-points) on 16 vCPUs (AMD EPYC), summing to 2.4 min.", "BoltzTraP2, band interpolation and Boltzmann transport, 5 runs (10 atoms): from 3 s (8 bands, 42 irreducible k-points) to 17 s (10 bands, 1,422 irreducible k-points) on 4 vCPUs (AMD EPYC), summing to 39 s.", "Together these used 41 vCPU-minutes."]}}